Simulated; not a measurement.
{"formula": "Y3Al5O12", "space_group": "Ia-3d", "property": "relaxed structure and ground state", "method": {"name": "MS2", "program": "VASP 6.6.1", "in_general": "The crystal is relaxed with density functional theory in VASP, a plane-wave PAW code, using MS2, a meta-GGA functional, with spin. DFT starts from a learned potential's guess (PET-MAD or PET-OMat) where that lies near the starting structure, and from the starting structure too where the guess goes far. A few collinear magnetic orders are tried wherever a moment survives, and the relaxation keeps the starting symmetry unless such an order lowers it. All this is at 0 K, for perfectly ordered crystals, without zero-point energy, spin–orbit coupling, a Hubbard U or long-range dispersion forces. VASP gives the energies, forces and stresses, and our own optimiser moves the atoms and the cell, with the stress corrected for the finite cutoff. In our tests, runs on one structure settled in states up to 0.17 eV per atom apart, and volumes were up to 8% too small."}, "structure": {"cell": {"a": 11.998}, "sites": [["Y", "24c", 0.125, 0, 0.25], ["Al", "16a", 0, 0, 0], ["Al", "24d", 0.375, 0, 0.25], ["O", "96h", 0.0306, 0.0504, 0.6488]], "relaxed_in": "MS2", "starting_structure": "a measured one from the Crystallography Open Database", "before_relaxation": {"space_group": "Ia-3d", "cell": {"a": 12}, "sites": [["Y", "24c", 0.125, 0, 0.25], ["Al", "16a", 0, 0, 0], ["Al", "24d", 0.375, 0, 0.25], ["O", "96h", 0.0303, 0.0506, 0.6488]]}}, "values": {"volume_Å3_per_atom": 10.79, "density_g_per_cm3": 4.57, "formation_energy_eV_per_atom": -3.401, "band_gap_eV": 4.88, "least_direct_gap_eV": 4.88, "magnetic_order": "none"}, "measured": ["Measured at an unlisted temperature: a = 12.000 Å (Dobrzycki et al., Inorganic Chemistry, 2004; COD 4312143). The relaxed volume is 0.1% smaller. In the measured cell, the relaxed fractional coordinates put every atom within 0.01 Å of its measured place."], "notes_on_the_results": {"notes": ["Relaxed Y₃Al₅O₁₂: space group Ia-3d, 80 atoms in the primitive cell, 10.79 Å³ per atom, 4.57 g/cm³", "Neighbours: Y has 8 O (4 at 2.31 and 4 at 2.44 Å). Al1 has 6 O at 1.92 Å [AlO₆ octahedron, angles 87 to 93°]. Al2 has 4 O at 1.77 Å [AlO₄ tetrahedron, angles 100 to 114°]. O has 2 Al at 1.77 and 1.92 Å (131° apart) and 2 Y at 2.31 and 2.44 Å. The shortest Y–Al distance is 3.00 Å, Al–Al 3.35 Å and Y–Y 3.67 Å.", "Formation energy: −3.401 eV per atom, from hcp Y (space group P6_3/mmc, ferromagnetic in MS2, unlike the real metal), fcc Al (space group Fm-3m) and O₂ molecules.", "Magnetism: no moments survive from a start with parallel spins.", "Band gap (MS2): 4.88 eV, direct, at Γ."]}, "run_times": {"this_calculation": ["The learned potential PET-MAD, first guess at the structure, which DFT may not use (80 atoms): 15 s on 4 vCPUs (AMD EPYC).", "VASP, MS2 single point (80 atoms, 2×2×2 k-mesh, spin-polarised, light settings): 38 min on 4 vCPUs (AMD EPYC).", "VASP, MS2 single point (80 atoms, 3×3×3 k-mesh): 12 min on 16 vCPUs (AMD EPYC).", "The learned potential PET-OMat, finite-difference Hessian to precondition DFT's relaxation (80 atoms): 18 s on 4 vCPUs (AMD EPYC).", "VASP, MS2 relaxation (80 atoms, 2×2×2 k-mesh, 3 steps): 16 min on 16 vCPUs (Intel Xeon).", "VASP, MS2 single point with band energies (80 atoms, 3×3×3 k-mesh, bands at 10 k-points): 29 min on 16 vCPUs (AMD EPYC).", "Together these used 17 vCPU-hours."]}}